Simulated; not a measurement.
{"defect": "a dangling bond on Si, backed by three O", "passivant": "S", "place": "3.6 Å into the amorphous SiO₂ from interface 2, strained Si₀.₇₅Ge₀.₂₅(001) under SiO₂", "stack": "SiO₂ on strained Si₀.₇₅Ge₀.₂₅(001)", "series": ["one dangling bond's passivants (at H113, a dangling bond on Si, backed by three O) in a stack of SiO₂ on strained Si₀.₇₅Ge₀.₂₅(001), by the passivant", "S on the dangling bonds in a stack of SiO₂ on strained Si₀.₇₅Ge₀.₂₅(001)", "S, at the dangling bond that H113 leaves in a stack of SiO₂ on Si(001) (model 3), and in stacks of the same bonding, by the channel's share of Ge"], "model": "The clean cell has 208 atoms and is 10.9 × 10.9 Å in the plane. It repeats 18 Å of Si₀.₇₅Ge₀.₂₅ and 12 Å of amorphous SiO₂, with no vacuum. In the plane the Si₀.₇₅Ge₀.₂₅ has r²SCAN's lattice constant of Si (a = 5.444 Å). The alloy is ordered, but its atoms that bond to the film's anions are all Si, and so are those that bear H. Its band edges are those of a 16-atom cell of another order, which in r²SCAN lay within 0.06 eV (about 10% of the gap) of the mean of six random 64-atom ones. The film is one small, fully bonded network of about 2.2 g/cm³, which stands in for the glass. The channel's atoms with one, two and three bonds to O number 2, 5 and 2 at interface 1, and 2, 5 and 0 at interface 2. The cell has the bonds of a model of SiO₂ on Si(001). That is one of 48 networks that were annealed by switching bonds under a model of springs, with six H atoms on chosen sorts of site. The learned potential PET-MAD relaxed the lowest, and r²SCAN chose among eight for a low energy, a clean gap, a small field in the channel and a usual density. The cell was aged until 47 anneals and pushes with PET-MAD proposed nothing that r²SCAN put 0.01 eV lower. r²SCAN then relaxed its atoms and its period. A real interface has many local structures, and this is only one. The disorder of so small a cell leaves a built-in field of about 0.5 V/nm in the film, in HSE06, which shifts its levels with depth. The alloy's order has two planes of pure Si and two of half Ge in turn, which a trend with depth will follow. The three planes beside interface 2 have no Ge.", "method": "Plane-wave PAW DFT in our DFT code, with waves that fade out about a cutoff of 510 eV and end at 561, the one k-point (¼, ¼, ¼) and 0.01 eV of Gaussian smearing. The meta-GGA r²SCAN and the screened hybrid HSE06 each relaxed all the atoms, at a fixed lattice. The learned potential PET-MAD, which knows no charge, relaxed 12 starts of the bare defect and 38 with the passivant, and proposed their forms. Rough neutral single points, and then the relaxed states' orbitals, suggested which charges could be stable with the Fermi level between about -1.6 and 2.5 eV on HSE06's scale below. No charge past ±4 was tried, nor past ±2 in a cell that differs from the clean one only by an O atom or an added H. r²SCAN relaxed the likeliest forms, and any that were built by rule, with the charge +1, 0 or −1 when bare and +1, 0 or −1 with the passivant. In each charge that the passivated one held, it also relaxed any new form among the lowest two that another learned potential found from those forms and 32 or more distortions. For the passivated defect that search had two rounds, whose starts and forms are counted together, repeats included. The second had more and other distortions, and handed up to twice as many forms to r²SCAN. HSE06 relaxed the lowest of them, and further starts. Each charge's lowest state was then solved again with a free spin and a search for lower electronic states. A charge counts only if it stays at the defect, and its periodic images are removed by this study's own solution of Komsa and Pasquarello's model for layered dielectrics. The single points are only of the charges that HSE06 holds. So small a cell can't show a shallow level. A layer's band edges are calculated apart, in the same functional on a k-mesh, and lined up by the potential at its inner atoms. They are the bulk material's, and lack a thin layer's confinement, though a monolayer's are those of the lone sheet. A crystal's have r²SCAN's shift from spin–orbit coupling, which nothing else has, and a glass's lie in the tails of its bands. No energy has vibrations or temperature.", "known_errors": "Against 10 measured activation energies of H₂'s reaction with dangling bonds and of the H's loss, with zero-point terms, HSE06 was 0.35 eV off on average (16% of their size). That missed our marks, but beat predicting no change between like cases. The others' mean misses were: HISS 0.36 eV (17%), r²SCAN 0.39 eV (18%). At the Si and Ge of a channel, its barriers counted from H₂ in the gas were on average 0.33 eV too low (21%), and its energies to free an H atom 0.48 eV too high (18%). Some of the measured barriers count from H₂ dissolved in the oxide, which could move that first error by 0.1 eV (6%) either way. Those are all in Si, SiGe, SiC or SiO₂, and no other material's, passivant's or step's energy was checked. r²SCAN's anharmonic X–H stretches were on average 2.6% from 12 measured ones, some of them on free surfaces. That failed our check, as it did no better between like cases than predicting no change. Against 10 measured levels of dangling bonds at Si and SiC under SiO₂, HSE06 was 0.58 eV off on average (28% of the gap). That failed our check, as it did no better between like cases than predicting no change. On Si its +1/0 levels were on average 0.31 eV too low (28%), and its 0/−1 levels 0.13 eV too high (12%). On SiC those of a C adatom over a second-layer C, which may not be the measured centre, were 2.01 eV too high (62%). Against 46 measured levels of main-group defects in bulk crystals, placed in the middle of such stacks' channels, HSE06 gave a value for 43, and was 0.13 eV off on average (7% of the gap). That missed our marks, but beat predicting no change between like cases. Against 24 measured levels of transition metals placed likewise, HSE06 was 0.18 eV off on average (13% of the gap). That passed our check. Against 9 measured levels in insulators, which are less surely assigned, HSE06 gave a value for 7, and was 0.54 eV off on average (8% of the insulator's calculated gap), mostly too low. That missed our marks, but beat predicting no change between like cases. Against 36 measured valence offsets at insulators, HSE06 was 0.73 eV off on average (36% of their size), mostly too low. That missed our marks, but beat predicting no change between like cases. HSE06's isotropic hyperfine couplings were a median of 22% from 9 measured ones. That missed our marks, but beat predicting no change between like cases. A 4×4 k-mesh moved r²SCAN's formation energies of seven defects by up to 0.03 eV (about 1%) in a stack on Si that is 12 Å wide, and a Si vacancy's by 0.18 eV (about 5%) in one of 11 Å. The search for forms had one round unless the method says two, and it can miss a lower one, above all in a glass. After one round, a harder search put some charge over 0.1 eV lower in r²SCAN in 18 of 70 random defects, by 0.55 eV on average (19% of those formation energies) and up to 1.3. After two, a third round did so in 8 of 50 others, by 0.47 eV on average (23% of those formation energies) and up to 1.0. A state with fewer than two unpaired electrons had our DFT code's light search for lower electronic states, and its standard one lowered none of 180 such states. In 139 defects, VASP's r²SCAN levels on the same structures differed by 0.02 eV on average (0.8% of the first layer's HSE06 gap). In 73 cases drawn at random, a wider search from another seed found a passivated form over 0.1 eV lower in r²SCAN for 21, by up to 3.44 eV (74% of its binding energy). In 69 cases, VASP's r²SCAN binding energy on the same structures differed by 0.03 eV on average (0.5%).", "notes": ["The stack was built round an H atom at this site, so a larger passivant may have less room than one that was there as the insulator grew.", "In each charge the search preferred forms in which the passivant stays as a cap on that atom. One with other bonds can be lower.", "Bare: In r²SCAN the search found a lower electronic state for charge −1, whose energy is given without a relaxation of its own.", "Bare: In charge 0 the atoms ended in different forms in HSE06 and r²SCAN, so part of their difference is one of structure.", "Bare: The defect may have further levels in its own layer's wider gap, since a charge whose orbital lies in the bands of Si₀.₇₅Ge₀.₂₅ can't be kept on it here.", "Bare: At a level outside the gap of Si₀.₇₅Ge₀.₂₅, one of the two charges would in time give its carrier to those bands. It stays at the defect here, since this thin cell's gap is wider or its own atoms hold it.", "With the passivant: The defect may have further levels in its own layer's wider gap, since a charge whose orbital lies in the bands of Si₀.₇₅Ge₀.₂₅ can't be kept on it here."], "conventions": "Edges, levels and orbitals count from each functional's own valence edge of Si₀.₇₅Ge₀.₂₅, where that layer comes nearest to the bare defect. A built-in field makes that edge vary with depth, which moves any energy that changes the charge. A binding energy is what it takes to remove the passivant, and a reaction energy is negative where passivation gives energy off. A solid element has its r²SCAN structure, a dense k-mesh, and no spin unless it's Cr, Mn, Fe, Co or Ni. An energy at an edge or at mid-gap has the Fermi level there in Si₀.₇₅Ge₀.₂₅, and each defect in its lowest held charge. Atoms keep their numbers in the clean stack, added ones follow those, and z runs across the layers. Each near atom is at its periodic image nearest the defect, so a bond may cross the cell's edge. An IAO charge is an atom's charge in our DFT code's intrinsic atomic orbitals.", "band_edges_eV": {"HSE06": {"Si₀.₇₅Ge₀.₂₅": {"valence": 0.0, "conduction": 0.91}, "amorphous SiO₂": {"valence": -4.18, "conduction": 3.29}}, "HISS": {"Si₀.₇₅Ge₀.₂₅": {"valence": 0.0, "conduction": 1.17}, "amorphous SiO₂": {"valence": -4.69, "conduction": 3.85}}, "TASK": {"Si₀.₇₅Ge₀.₂₅": {"valence": 0.0, "conduction": 0.84}, "amorphous SiO₂": {"valence": -3.93, "conduction": 4.56}}, "r²SCAN": {"Si₀.₇₅Ge₀.₂₅": {"valence": 0.0, "conduction": 0.57}, "amorphous SiO₂": {"valence": -3.56, "conduction": 2.8}}, "G₀W₀ from HSE06, in the bulk crystal, on HSE06's scale, with no like correction to the defect's levels": {"known_error": "G₀W₀'s edges aren't shown to be better than the hybrids'. It has no vertex terms or vibrations, its gap of Si is 1.41 eV, or 26% over the 1.12 measured at room temperature, and a start from r²SCAN made seven crystals' gaps 6 to 15% narrower.", "Si₀.₇₅Ge₀.₂₅": {"valence": -0.55, "conduction": 0.63}}}, "binding_energy_eV": {"against a free S atom": {"with both in charge 0": {"HSE06": 3.75, "HISS": 3.76, "r²SCAN": 3.99}, "with both in charge −1": {"HSE06": 5.33, "HISS": 5.46, "r²SCAN": 5.41}, "at the valence edge": {"HSE06": 3.75, "HISS": 3.75, "r²SCAN": 4.17}, "at mid-gap": {"HSE06": 4.19, "HISS": 4.05, "r²SCAN": 4.46}, "at the conduction edge": {"HSE06": 4.64, "HISS": 4.64, "r²SCAN": 4.74}}}, "reaction_energy_at_mid-gap_eV": {"exchanging atoms with orthorhombic S₈": {"HSE06": -1.34, "HISS": -1.36, "r²SCAN": -1.51}, "from H₂S, giving off H₂": {"HSE06": -0.92, "HISS": -0.86, "r²SCAN": -1.23}}, "effect on the gap of Si₀.₇₅Ge₀.₂₅": {"bare, it is neutral across the gap; with the passivant, it has a deep level in the gap": ["HSE06"], "bare, it has a deep level in the gap; with the passivant, it has a deep level in the gap": ["HISS"], "bare, it is neutral across the gap; with the passivant, it has the charge −1 across the gap, as a fixed charge or an ionised acceptor": ["TASK", "r²SCAN"]}, "lowest_held_charges_as_the_Fermi_level_rises_through_that_gap": {"bare": {"HSE06": ["0"], "HISS": ["+1", "0"], "TASK": ["0"], "r²SCAN": ["0"]}, "passivated": {"HSE06": ["0", "−1"], "HISS": ["0", "−1"], "TASK": ["−1"], "r²SCAN": ["−1"]}}, "charge_transition_levels_eV": {"bare": {"+1/0": {"HSE06": -0.17, "HISS": 0.01, "TASK": -0.55, "r²SCAN": -0.5}}, "passivated": {"0/−1": {"HSE06": 0.02, "HISS": 0.29, "TASK": -0.51, "r²SCAN": -0.18}}}, "agreement_of_the_functionals": {"spread_of_the_binding_energy_at_mid-gap": "0.41 eV, or 10% of HSE06's binding energy", "all_give_the_reaction_with_the_elements_one_sign": true}, "bare_at_mid-gap_in_HSE06": [{"charge": "0", "net_spin_moment_mu_B": 1, "atoms": [{"atom": "Si112", "bonds_angstrom": {"O195": 1.62, "O199": 1.626, "O151": 1.645}, "bond_angles_degrees": [105.6, 109.5, 112.3], "iao_charge": 1.4, "iao_charge_in_the_clean_stack": 1.59}], "largest_move_of_a_host_atom_angstrom": {"within 5 Å": 0.03, "beyond": 0.02}, "hirshfeld_spins": {"Si112": 0.7}, "hyperfine_couplings_MHz": [{"atom": "Si112", "isotope": "Si-29", "isotropic": -1169.2, "principal_values": [-1281.8, -1113.0, -1112.7]}, {"atom": "O199", "isotope": "O-17", "isotropic": -85.6, "principal_values": [-107.8, -75.2, -73.7]}, {"atom": "O195", "isotope": "O-17", "isotropic": -77.5, "principal_values": [-96.7, -68.5, -67.4]}, {"atom": "O151", "isotope": "O-17", "isotropic": -61.4, "principal_values": [-86.2, -49.5, -48.4]}], "localised_orbitals": [{"eV": -1.12, "spin": "up", "filling": 1.0, "share_on_the_near_atoms": 0.53, "largest_shares": {"Si112": 0.35, "O151": 0.06}}, {"eV": -1.08, "spin": "up", "filling": 1.0, "share_on_the_near_atoms": 0.4, "largest_shares": {"Si112": 0.26, "O151": 0.04, "O199": 0.04}}], "included_correction_for_periodic_images_eV": 0.0}], "passivated_in_HSE06": [{"charge": "0", "net_spin_moment_mu_B": 1, "atoms": [{"atom": "S209", "bonds_angstrom": {"Si112": 2.113}, "iao_charge": -0.22}, {"atom": "Si112", "bonds_angstrom": {"O195": 1.611, "O199": 1.616, "O151": 1.633, "S209": 2.113}, "bond_angles_degrees": [106.0, 106.0, 109.5, 110.7, 111.7, 112.9], "iao_charge": 1.61, "iao_charge_in_the_clean_stack": 1.59}], "new_bonds_angstrom": {"Si112–S209": 2.11}, "largest_move_of_a_host_atom_angstrom": {"within 5 Å": 0.14, "beyond": 0.07}, "hirshfeld_spins": {"S209": 0.87}, "hyperfine_couplings_MHz": [{"atom": "S209", "isotope": "S-33", "isotropic": 8.3, "principal_values": [-77.5, -77.2, 179.7]}, {"atom": "Si112", "isotope": "Si-29", "isotropic": 30.8, "principal_values": [29.5, 31.1, 31.9]}, {"atom": "O195", "isotope": "O-17", "isotropic": -5.0, "principal_values": [-13.7, -0.7, -0.6]}, {"atom": "O178", "isotope": "O-17", "isotropic": -9.2, "principal_values": [-13.6, -7.0, -7.0]}], "localised_orbitals": [{"eV": -2.48, "spin": "up", "filling": 1.0, "share_on_the_near_atoms": 0.35, "largest_shares": {"S209": 0.29}}, {"eV": -2.48, "spin": "up", "filling": 1.0, "share_on_the_near_atoms": 0.61, "largest_shares": {"S209": 0.52}}, {"eV": -2.14, "spin": "down", "filling": 1.0, "share_on_the_near_atoms": 0.82, "largest_shares": {"S209": 0.7}}, {"eV": -0.04, "spin": "down", "filling": 0.0, "share_on_the_near_atoms": 0.99, "largest_shares": {"S209": 0.83}}], "included_correction_for_periodic_images_eV": 0.0}, {"charge": "−1", "net_spin_moment_mu_B": 0, "atoms": [{"atom": "S209", "bonds_angstrom": {"Si112": 2.009}, "iao_charge": -0.8}, {"atom": "Si112", "bonds_angstrom": {"O195": 1.656, "O199": 1.666, "O151": 1.68, "S209": 2.009}, "bond_angles_degrees": [100.9, 102.6, 104.5, 114.7, 115.7, 116.5], "iao_charge": 1.47, "iao_charge_in_the_clean_stack": 1.59}], "new_bonds_angstrom": {"Si112–S209": 2.01}, "largest_move_of_a_host_atom_angstrom": {"within 5 Å": 1.35, "beyond": 0.23}, "localised_orbitals": [{"eV": -2.1, "spin": "both", "filling": 1.0, "share_on_the_near_atoms": 0.37, "largest_shares": {"S209": 0.21, "Si112": 0.06}}, {"eV": -2.09, "spin": "both", "filling": 1.0, "share_on_the_near_atoms": 0.38, "largest_shares": {"S209": 0.22, "Si112": 0.07}}, {"eV": 0.14, "spin": "both", "filling": 1.0, "share_on_the_near_atoms": 0.99, "largest_shares": {"S209": 0.78}}, {"eV": 0.24, "spin": "both", "filling": 1.0, "share_on_the_near_atoms": 0.99, "largest_shares": {"S209": 0.81}}], "included_correction_for_periodic_images_eV": 0.18, "near_atoms_angstrom": {"Si112": [-0.39, -0.68, 0.37], "S209": [0.38, 0.81, -0.73], "O151": [0.72, -1.73, 1.05], "O199": [-1.37, -0.23, 1.64], "O195": [-1.35, -1.73, -0.47], "Si130": [2.02, -2.51, 0.52], "O143": [3.03, -1.43, -0.14], "H115": [-0.64, 2.57, -2.22], "Si121": [-1.86, -2.25, -1.88], "Si129": [-2.31, 0.56, 2.65], "O145": [-1.69, -1.17, -3.08], "O178": [0.56, 3.34, 1.61], "O162": [-1.77, 3.47, 0.34], "O164": [1.64, -3.62, -0.59], "O202": [2.87, 2.15, 1.92], "O189": [-3.04, 1.88, 2.01], "Si142": [-0.46, 4.28, 0.79], "O114": [-0.92, 3.4, -2.63], "O160": [-1.18, -3.45, 3.47]}}], "higher_forms_with_the_passivant": {"charge 0": {"HSE06": [{"eV_higher": 0.03, "net_spin_moment_mu_B": 1, "new_bonds_angstrom": {"Si112–S209": 2.13}}]}, "charge −1": {"r²SCAN": [{"eV_higher": 0.85, "net_spin_moment_mu_B": 0, "new_bonds_angstrom": {"Si112–S209": 2.11, "H115–S209": 1.36}, "broken_bonds_angstrom": {"O114–H115": 2.27}}]}}, "charges_tried_and_not_held_with_the_passivant": {"HSE06": {"+1": "a hole lay in the stack's own filled states, wholly or in part"}, "r²SCAN": {"+1": "a hole lay in the stack's own filled states, wholly or in part"}}, "run_times": ["r²SCAN relaxation in our DFT code, 8 runs (207 to 208 atoms): 37 to 282 s each on 16 vCPUs (AMD EPYC).", "search of the defect's forms with the learned potential PET-MAD, 3 runs (207 to 208 atoms): 266 to 309 s each on 16 vCPUs (AMD EPYC).", "r²SCAN single point with a search for lower states in our DFT code, 4 runs (207 to 208 atoms): 97 to 563 s each on 16 vCPUs (AMD EPYC).", "r²SCAN rough single points on the proposed forms in our DFT code, 3 runs (207 to 208 atoms): 17 to 107 s each on 16 vCPUs (AMD EPYC, AMD EPYC 9755).", "HSE06 relaxation in our DFT code, 4 runs (207 to 208 atoms): 168 to 451 s each on 16 vCPUs (AMD EPYC).", "HSE06 single point with a search for lower states in our DFT code, 3 runs (208 atoms): 34 to 75 s each on one H100.", "HSE06 relaxation in our DFT code (207 atoms): 29 s on one H200.", "HSE06 single point with a search for lower states in our DFT code, 3 runs (207 atoms): 29 to 36 s each on one H200.", "HISS single point with a search for lower states in our DFT code, 4 runs (207 to 208 atoms): 42 to 62 s each on one H200.", "TASK single point with a search for lower states in our DFT code, 4 runs (207 to 208 atoms): 91 to 146 s each on 16 vCPUs (AMD EPYC).", "r²SCAN relaxation in our DFT code, 10 runs (208 atoms): 13 to 38 s each on one H100.", "relaxations with a learned potential, and not DFT, 4 runs (208 atoms): 6 to 15 s each on one shared H100.", "r²SCAN single point with a search for lower states in our DFT code, 3 runs (208 atoms): 12 to 24 s each on one H100.", "HSE06 relaxation in our DFT code, 5 runs (208 atoms): 21 to 56 s each on one H100.", "HISS single point with a search for lower states in our DFT code, 2 runs (208 atoms): 55 to 111 s each on one H100.", "TASK single point with a search for lower states in our DFT code, 2 runs (208 atoms): 13 to 33 s each on one H100."]}